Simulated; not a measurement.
{"formula": "MgCd2Te3", "space_group": "Cc", "property": "point defect", "of": {"defect": "F on Te's site", "site": ["Te", "4a", 0.3784, 0.4189, 0.1291]}, "method": {"name": "HSE06 supercell at one k-point, with the atoms held where r²SCAN+rVV10 left them after a search in PBEsol, and corrected for its size", "program": "VASP 6.6.1, with our DFT code for the band gap and the permittivities, and pydefect 0.10.1 for the correction", "known_error": "Twenty donors' levels were 0.13 eV from measured ones on average, but the eight deeper than 0.1 eV were 0.3 off and the worst 1.2."}, "notes": ["Charges from +1 to −1 were calculated, in a supercell of 48 atoms whose images lie 12.1 Å apart. There, at one mean-value k-point, away from Γ, VASP relaxed 13 defect structures with PBEsol, and then, with r²SCAN+rVV10, the best at each charge that the defect held. A relaxation stops, often at its first step in the second functional, once it is predicted to gain under 4 meV more in the first or 8 meV in the second, and that gain is counted. One that runs out of steps may have up to 50 meV left. The size correction (after Kumagai and Oba) uses a static permittivity of 9.1 to 9.2 by axis. Of three sites it is on the one that is lowest at a charge of +1, by 0.77 and 0.81 eV in PBEsol. Its other charges were started only there, and on another site its levels may differ.", "Only the nearest neighbours are listed, so longer bonds may be left out.", "The remaining notes are on the crystal's structure and ground state.", "The gap in r²SCAN+rVV10 is typically 20 to 30% too narrow, by our tests.", "With spin–orbit coupling a gap in r²SCAN+rVV10 is usually too narrow, so it needn't be nearer the real one than the gap without."], "structure": {"cell": {"a": 7.946, "b": 13.766, "c": 7.953, "beta": 109.47}, "sites": [["Mg", "4a", 0, 0.0829, 0], ["Cd", "4a", 0.0007, 0.2493, 0.5018], ["Cd", "4a", 0.0013, 0.4166, 0.0012], ["Te", "4a", 0.3715, 0.0836, 0.1244], ["Te", "4a", 0.3776, 0.2522, 0.6251], ["Te", "4a", 0.3784, 0.4189, 0.1291]], "relaxed_in": "r²SCAN+rVV10", "starting_structure": "a calculated one from the Alexandria database"}, "values": {"host_band_gap_eV": 2.15, "stable_charges": [1, -1], "transition_levels": [{"charges": "+1/-1", "above_valence_band_eV": 1.59, "below_conduction_band_eV": 0.56}]}, "ground_state": {"method": "r²SCAN+rVV10", "program": "our DFT code", "energy_above_hull_meV_per_atom": 2, "magnetic_order": "none"}, "notes_on_the_results": {"notes": ["VASP then ran HSE06 on three of the defect's structures and on the perfect cell, with the atoms held. Those are the states that were stable in r²SCAN or might become so, and the hybrid hasn't tested any other charge. The valence-band top is the perfect cell's highest level, moved by r²SCAN's step from its k-point to the true top, and the gap of 2.1 eV is HSE06's by our DFT code. These values leave out spin–orbit coupling, which narrows the ground state's gap by 0.26 eV.", "As the Fermi level rises through the gap, the defect's charge goes from +1 to −1. (+1/−1) lies 1.59 eV above the valence-band top and 0.56 eV below the conduction-band bottom. It takes more than one electron at once (negative U), and there the charge 0 lies 0.47 eV higher.", "Counting from the valence-band top, the study from r²SCAN+rVV10's energies, in the same gap, has (+1/−1) at 1.39 eV.", "At a charge of +1, it has 2 Mg at 1.91 Å, where Te had 2 Mg at 2.78 Å and 2 Cd at 2.83 Å (of which 2 Cd are now 4.28 to 4.36 Å away), and lies 1.1 Å off the site, and 2 Cd atoms have moved 0.7 to 0.8 Å away from the defect's site. At a charge of −1, it has 2 Mg at 1.91 Å, where Te had 2 Mg at 2.78 Å and 2 Cd at 2.83 Å (of which 2 Cd are now 3.43 to 3.45 Å away), and lies 1.4 Å off the site, and 2 Cd atoms have moved 0.9 Å towards the defect's site."]}, "run_times": {"this_property": ["Our DFT code, r²SCAN single point, 2 runs (12 atoms): 16 s (3×3×3 k-mesh) and 43 s (96 k-points) on 4 vCPUs (Intel Xeon 6975P-C).", "Our DFT code, r²SCAN single point with band energies, 3 runs (12 atoms): from 18 s (3×3×3 k-mesh, bands at 5 k-points) to 40 s (3×3×3 k-mesh, bands at 80 k-points) on 4 vCPUs, summing to 88 s.", "Our DFT code, HSE06 single point (12 atoms, 3×3×3 k-mesh): 2.4 min on 16 vCPUs (AMD EPYC).", "Our DFT code, r²SCAN DFPT Γ-point phonons, permittivity and Born charges with their ground state (12 atoms, 36 k-points, 180-point k-mesh for the density and further k-points of its own for the field's response): 11 s on one H100 GPU.", "pydefect, finite-size charge corrections, 17 runs: 2 to 4 s each on 4 vCPUs (AMD EPYC), summing to 48 s.", "Its runs, timed or not, include those on the perfect crystal, and the semilocal search for the defect's structures."]}}